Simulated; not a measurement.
{"molecule": "CHClI", "what": "The cross section and rate for the ionisation of chloroiodomethyl radical by electrons, with its polarisability, in the gas", "formula": "CHClI", "about": "Each species is calculated as one molecule in vacuum, in its lowest form found. Molecules are chosen to fill series, and some have never been made.", "series": ["The ions of CClIX, in the gas", "The ions of CHIX, in the gas", "The ions of CHClX, in the gas", "The ions of CHₙClI, in the gas", "The ions of CHClₙI, in the gas", "The ions of CHClIₙ, in the gas"], "method": {"structure": "The lowest form found of the neutral, a doublet, from starts that the learned potential OrbMol-v2 proposed. It was relaxed in ωB97X-D3(BJ), in PySCF.", "cross_section": "The binary-encounter-Bethe (BEB) model of Kim and Rudd (Phys. Rev. A 50, 3954), a formula with no fitted constant, on the binding and kinetic energies of Hartree–Fock orbitals from PySCF 2.15.1. Those are in def2-TZVP. The level with the largest share (84%) of the orbital that ωB97X-D3(BJ)'s ion lacks is moved to ωB97M-V's vertical ionisation energy, as is any that lies above that, and the others keep Hartree–Fock's energies, which are often too deep. The rates depend strongly on those levels, so they're rougher than the peak. It's the total over all the ions that a collision gives, but leaves out excitation followed by autoionisation. Orbitals of like energies are listed together. Atoms beyond Ne have that basis uncontracted, and SBKJC core potentials, after Huo and Kim (Chem. Phys. Lett. 319, 576). Ionisation from those cores is left out.", "on_G₀W₀'s_levels": "The same sum, on ωB97X-D3(BJ)'s orbitals in that basis, with their binding energies from PySCF's G₀W₀ (density-fitted, by analytic continuation), and with no level moved. Each estimates a band of the photoelectron spectrum, without spin–orbit coupling, though beyond about 20 eV a real band often breaks up into satellites. Levels that DFT puts deeper than 40 eV only keep DFT's energies, and are marked so. A level's make-up is Löwdin's, in the free atoms' orbitals. Each spin has levels of its own, which only roughly stand for the ion's multiplets.", "dipole_and_polarisability": "ωB97M-V without its VV10 term, in PySCF, with all electrons in x2c-TZVPPall and diffuse functions. The polarisability is the electronic part alone, from the dipole in small static fields."}, "checks_against_measurements": ["On 13 measured peak cross sections of main-group molecules (etchants, CO2 and halides of Si, Ga, Ge and Sn), BEB on Hartree–Fock's levels is off by a mean of 1.54 Å² (20.6%), and it misses the limits that were set beforehand (20% in values, 50% in their differences, and 85% of those with the right sign). Its mean signed error is -9.8%, and its largest is 3.71 Å². Its differences between related molecules are 38% off, and 10 of the 11 that are clearly not zero have the right sign. On those 13, BEB on G₀W₀'s levels is off by 22.7%, and misses the limits too. On 7 more (alcohols, oxides of nitrogen and C2H2), which are too few to judge, the two are off by 12.5% and 20.6%, or 16.1% and 19.5% with a rough value for SiMe4.", "The rates, and the cross sections away from the peak, aren't checked.", "On 240 measured photoelectron bands up to 20 eV, of 50 small closed-shell molecules with no metal (matched in order), G₀W₀ is off by a mean of 0.24 eV (1.6%) and at most 1.0 eV, which passes the limit of 3% that was set beforehand. On 58 measured first bands of closed shells, many with heavy atoms, G₀W₀ is off by a mean of 0.15 eV (1.3%) and at most 0.5 eV, which passes the limit of 3% that was set beforehand. Radicals' aren't checked.", "On 16 measured polarisabilities (of hydrides, halides, three metallocenes and OsO4), ωB97M-V is off by a mean of 0.31 Å³ (3.6%), which passes the limit of 6% that was set beforehand, as do its trends. It had no case like this one, so this counts as unchecked."], "vertical_ionisation_energy_eV": {"ωB97M-V": 8.13, "PBE0-D3(BJ)": 8.19, "r²SCAN-D4": 8.15, "B2GP-PLYP-D3(BJ)": 8.06, "CCSD(T)": 8.07}, "Hartree–Fock_orbitals_[binding_eV,kinetic_eV,electrons]": [[9.2, 25.3, 1, "moved to the ionisation energy"], [10.5, 14.3, 3], [11.8, 22.1, 1], [12.3, 24.6, 2], [13.5, 21.8, 1], [14.9, 22.4, 1], [15.3, 23.7, 1], [15.7, 25.2, 1], [16.9, 25.8, 1], [17.4, 26.6, 1], [21.5, 27.1, 1], [22.7, 24.0, 1], [25.9, 15.4, 1], [26.6, 20.2, 1], [31.6, 18.2, 1], [32.3, 20.8, 1], [308.3, 436.1, 2]], "BEB_cross_section_Å²": {"10 eV": 0.238, "12 eV": 0.884, "15 eV": 2.39, "20 eV": 4.87, "30 eV": 7.99, "50 eV": 10.2, "70 eV": 10.3, "100 eV": 9.71, "200 eV": 7.32, "500 eV": 4.12, "1000 eV": 2.45}, "its_peak": {"eV": 63, "Å²": 10.4}, "BEB_rate_coefficient_for_Maxwellian_electrons_m³_per_s": {"kT = 2 eV": {"value": 4.8e-16, "with_the_methods'_highest_and_lowest_ionisation_energies": [4.7e-16, 4.9e-16]}, "kT = 3 eV": {"value": 3.3e-15, "with_the_methods'_highest_and_lowest_ionisation_energies": [3.2e-15, 3.3e-15]}, "kT = 5 eV": {"value": 1.8e-14, "with_the_methods'_highest_and_lowest_ionisation_energies": [1.8e-14, 1.9e-14]}, "kT = 10 eV": {"value": 8.4e-14, "with_the_methods'_highest_and_lowest_ionisation_energies": [8.4e-14, 8.4e-14]}}, "on_G₀W₀'s_levels": {"G₀W₀_levels_[binding_eV,kinetic_eV,electrons,make-up]": [[8.3, 30.1, 1, "47% C 2p, 33% I 5p"], [10.3, 14.9, 3, "90% I 5p"], [11.0, 18.7, 1, "61% I 5p, 29% Cl 3p"], [11.7, 24.8, 2, "72% Cl 3p"], [13.0, 21.7, 1, "73% Cl 3p"], [14.0, 23.6, 1, "54% Cl 3p, 38% C 2p"], [14.4, 23.5, 2, "31% Cl 3p, 29% I 5p"], [15.9, 26.1, 1, "38% Cl 3p, 36% C 2p"], [16.1, 26.6, 1, "39% C 2p, 36% Cl 3p"], [19.6, 28.6, 1, "24% C 2s"], [20.2, 27.9, 1, "25% I 5s, 23% C 2s"], [22.7, 15.2, 1, "62% I 5s"], [23.0, 16.8, 1, "54% I 5s"], [27.3, 19.7, 2, "61% Cl 3s, 20% C 2s"], [282.2, 435.7, 2, "100% C 1s", "DFT's"]], "BEB_cross_section_Å²": {"10 eV": 0.178, "12 eV": 0.945, "15 eV": 2.63, "20 eV": 5.34, "30 eV": 8.76, "50 eV": 11.1, "70 eV": 11.2, "100 eV": 10.5, "200 eV": 7.84, "500 eV": 4.4, "1000 eV": 2.61}, "its_peak": {"eV": 62, "Å²": 11.2}, "BEB_rate_coefficient_for_Maxwellian_electrons_m³_per_s": {"kT = 2 eV": 4.9e-16, "kT = 3 eV": 3.5e-15, "kT = 5 eV": 2e-14, "kT = 10 eV": 9.2e-14}, "agreement": "Its first level, at 8.35 eV, is 2% above ωB97M-V's vertical ionisation energy without its spin–orbit shift. Its peak is 8% above that on Hartree–Fock's levels, and its rate at kT = 3 eV is 7% above theirs."}, "in_ωB97M-V": {"dipole_moment_D": 0.72, "mean_polarisability_Å³": 9.25}, "atoms_in_ωB97X-D3(BJ)_Å": "C 0.000 0.000 0.000; H 0.519 -0.607 -0.726; Cl 0.147 1.676 -0.134; I -0.623 -0.853 1.739", "run_times": ["ωB97X-D3(BJ) relaxations of a neutral species, with its vibrations, and its single points in four functionals and with spin–orbit coupling, and its ions at that structure, its Hartree–Fock orbitals and its dipole in small fields, in PySCF (4 atoms): 281 s on 4 vCPUs (AMD EPYC).", "ωB97X-D3(BJ) single points of a neutral and its cation, with the neutral's Hartree–Fock orbitals and G0W0 levels, in PySCF (4 atoms): 37 s on 4 vCPUs (AMD EPYC)."]}